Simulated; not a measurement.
{"title": "SiH₂Cl* → SiH₂* + Cl*, at neighbouring atoms of two dimers in one row (Si–SiH₂Cl and Si–Cl) on Si(001)-2×1", "sort": "decomposition of an adsorbed fragment", "process": "epitaxy on Si from the vapour, or its doping, pretreatment or contamination", "equation": "SiH₂Cl* → SiH₂* + Cl*", "surface": "Si(001)-2×1: rows of dimers, eight to a cell. It is clean but for the reacting site. The site is neighbouring atoms of two dimers in one row (Si and Si), of which the first bears SiH₂Cl and the second Cl. In the equation, * marks a group on the surface.", "series": [{"series": "decomposition of an adsorbed fragment, as the site changes (reaction: SiH₂Cl* → SiH₂* + Cl*; crystal: Si; face: (001)-2×1; cover of the other sites: none; other atom's group: Cl)", "what_changes": "the site", "here": "at neighbouring atoms of two dimers in one row (Si–SiH₂Cl and Si–Cl)"}, {"series": "decomposition of an adsorbed fragment, as the reaction changes (crystal: Si; face: (001)-2×1; cover of the other sites: none; site: neighbouring atoms of two dimers in one row; other atom's group: Cl)", "what_changes": "the reaction", "here": "SiH₂Cl* → SiH₂* + Cl*, at neighbouring atoms of two dimers in one row (Si–SiH₂Cl and Si–Cl)"}, {"series": "decomposition of an adsorbed fragment, as the crystal changes (reaction: SiH₂Cl* → SiH₂* + Cl*; face: (001)-2×1; cover of the other sites: none; site: neighbouring atoms of two dimers in one row; other atom's group: Cl)", "what_changes": "the crystal", "here": "Si, at neighbouring atoms of two dimers in one row (Si–SiH₂Cl and Si–Cl)"}], "method": {"slab": "The slab has 7 atomic layers, and was built at the bulk's r²SCAN+rVV10 lattice constants. Its lowest two layers are held, as is the underside's ending of H. The top's reconstruction and cover were chosen, and weren't tested against others. For this record DFT relaxed all but the 64 held atoms of the slab's 149 (Si₁₁₃H₃₄Cl₂), in a periodic cell of 15.37 by 15.37 Å at 90° (2.36 nm²) that is 25 Å high.", "dft": "Plane-wave PAW DFT in our DFT code, with a cutoff of 510 eV (around which the plane waves fade out), the single k-point (0.25, 0.25), Gaussian smearing of 0.02 eV and a dipole correction. Structures were converged on r²SCAN+rVV10's own forces, to 0.03 eV/Å unless a doubt says otherwise, by our optimiser, in which a learned potential only chooses the next point. Each energy is then a single point with a search for lower electronic states, magnetic ones included. The values in HSE06-D3(BJ), rev-vdW-DF2 and RPBE are such single points on r²SCAN+rVV10's structures, and not those methods' own minima or saddles. RPBE has no dispersion term, so can put a state that dispersion binds, as it does a large adsorbed molecule, far too high.", "search": "Paths were searched with the potential PET-MAD (PET-MAD-S 1.6, learned from r²SCAN without spin), with D3(BJ) added. From 13 choices of reacting atoms it relaxed 108 poses with the bonds half made, tried to climb from 16 of them to saddles, and drove the bonds from 10 other starts, and found 6 paths, repeats included. The choices were of these sorts: the group's Cl moves to a surface Si atom that is bonded to its site, and its Si atom bonds to a surface Si atom that is bonded to its site; the group's Cl moves to a surface Si atom that is bonded to its site, and its Si atom bonds to a surface Si atom that is two bonds from its site; the group's Cl moves to a surface Si atom that is bonded to its site, and its Si atom bonds to a surface Si atom that is three or more bonds from its site; the group's Cl moves to a surface Si atom that is two bonds from its site, and its Si atom bonds to a surface Si atom that is bonded to its site; the group's Cl moves to a surface Si atom that is two bonds from its site, and its Si atom bonds to a surface Si atom that is three or more bonds from its site; the group's Cl moves to a surface Si atom that is three or more bonds from its site, and its Si atom bonds to a surface Si atom that is bonded to its site; the group's Cl moves to a surface Si atom that is three or more bonds from its site, and its Si atom bonds to a surface Si atom that is two bonds from its site; the group's Cl moves to a surface Si atom that is three or more bonds from its site, and its Si atom bonds to a surface Si atom that is three or more bonds from its site. 3 of the lowest paths were then tried in DFT. The record gives one that runs downhill from the gas if there is one, and otherwise the lowest, preferring those without side reactions. Each saddle has a negative curvature in DFT, and was followed down on both sides. A lower path, or another reaction altogether, may exist.", "zero_point_terms": "They are harmonic, from the vibrations of 12 atoms at and around the reacting bonds, with all the others held. Each is for r²SCAN+rVV10's own states, and needn't suit a method whose value is between others."}, "known_errors": ["This sort of step missed our check against measurements. Against a barrier that we estimated from the measured lifetime of SiH₃ on Si(001) and an assumed prefactor, with zero-point terms added and the lowest of our mechanisms, r²SCAN+rVV10 was 0.34 eV too low (36% of its size). On the same structures the error was 0.34 eV (37%) in HSE06-D3(BJ), 0.53 eV (56%) in rev-vdW-DF2, 0.40 eV (43%) in RPBE.", "In 94 random steps of this kind, a second search with two to four times the tries found a path more than 0.1 eV lower, or one with no barrier, in 6, where barriers averaged 1.0 eV. Six slower ones hadn't ended, and neither search can find a mechanism that wasn't among its routes.", "On our structures, mostly of non-metals, VASP's single points repeated 133 of r²SCAN+rVV10's barriers to 0.008 eV on average (1% of their mean size), and 159 reaction energies to 0.012 eV (1%). A finer k-mesh moved such values by under 0.01 eV on average (under 1%), and by 0.17 eV at most.", "Energies are electronic ones, extrapolated to no smearing, with no zero-point, thermal or entropy terms and no spin–orbit coupling. They hold for this slab and coverage, and the slab's size wasn't varied for this case."], "doubts": ["Some of these results are doubtful; see the notes after them."], "reacting_bonds": {"site_and_mechanism": "the group's Cl moves to a surface Si atom that is two bonds from its site, and its Si atom bonds to a surface Si atom that is bonded to its site", "bonds_to_form": ["Cl147–Si7", "Si146–Si12"], "bonds_to_break": ["Si146–Cl147"]}, "outcome": "One saddle was found on the path.", "values": [{"quantity": "barrier", "definition": "The energy of the saddle less that of the surface before the step.", "eV": {"r²SCAN+rVV10": 0.56, "HSE06-D3(BJ)": 0.57, "rev-vdW-DF2": 0.53, "RPBE": 0.7}, "agreement": "The slab's 3 methods with dispersion span 0.04 eV, or 7% of r²SCAN+rVV10's value.", "zero_point_term_to_add_eV": {"r²SCAN+rVV10": -0.02}}, {"quantity": "reverse barrier", "definition": "The energy of the saddle less that of the path's end.", "eV": {"r²SCAN+rVV10": 1.36, "HSE06-D3(BJ)": 1.28, "rev-vdW-DF2": 1.14, "RPBE": 1.26}, "agreement": "The slab's 3 methods with dispersion span 0.22 eV, or 16% of r²SCAN+rVV10's value.", "zero_point_term_to_add_eV": {"r²SCAN+rVV10": -0.01}}, {"quantity": "reaction energy", "definition": "The energy of the path's end less that of the surface before the step. It's negative where the step releases energy. The product is the minimum in which this path ends, and may not be the lowest.", "eV": {"r²SCAN+rVV10": -0.8, "HSE06-D3(BJ)": -0.71, "rev-vdW-DF2": -0.61, "RPBE": -0.56}, "agreement": "The slab's 3 methods with dispersion agree on the sign, and span 0.19 eV, or 24% of r²SCAN+rVV10's value. RPBE, without dispersion, has the same sign as r²SCAN+rVV10.", "zero_point_term_to_add_eV": {"r²SCAN+rVV10": -0.01}}, {"quantity": "reaction energy to the lowest product found", "definition": "The same equation's energy, to the lowest product of a separate search over sites and conformers, which a learned potential proposed and DFT relaxed. No path to that product was calculated. This case's series take this value. Its route or site, before it relaxed: the group's Cl moves to a surface Si atom that is three or more bonds from its site, and its Si atom bonds to a surface Si atom that is bonded to its site. In it Si12 is bonded to Si146, Si24, Si28 and Si11; Si16 is bonded to Cl147, Si28, Si32 and Si15; Si146 is bonded to H148, H149, Si12 and Si11; Cl147 is bonded to Si16. Its total moment in r²SCAN+rVV10 is 0.0 μB, unlike that of the path's end.", "eV": {"r²SCAN+rVV10": -0.98, "HSE06-D3(BJ)": -0.93, "rev-vdW-DF2": -0.99, "RPBE": -0.89}, "agreement": "The slab's 3 methods with dispersion agree on the sign, and span 0.06 eV, or 6% of r²SCAN+rVV10's value. RPBE, without dispersion, has the same sign as r²SCAN+rVV10."}], "rate_constants": {"about": "log₁₀ of rates in s⁻¹ over one saddle at one site, by harmonic transition-state theory. Each takes its method's energies, and r²SCAN+rVV10's quantum vibrations of the atoms that the zero-point terms cover, with those under 50 cm⁻¹ raised to that. The spread is that of the methods with dispersion. It isn't the whole error, since tunnelling, other paths, anharmonic motion and the other atoms' entropy are left out. None is given where a barrier is too low for the theory, or from a molecule that the method binds by under 3kT. They haven't been checked against measurements, and aren't rates of growth or etching.", "tables": [{"of": "From the surface before the step over the saddle.", "rates": [{"celsius": 400, "log10_per_second": {"r²SCAN+rVV10": 7.9, "HSE06-D3(BJ)": 7.8, "rev-vdW-DF2": 8.1, "RPBE": 6.8}, "spread_in_decades": 0.3}, {"celsius": 600, "log10_per_second": {"r²SCAN+rVV10": 8.8, "HSE06-D3(BJ)": 8.8, "rev-vdW-DF2": 9.0, "RPBE": 8.0}, "spread_in_decades": 0.2}, {"celsius": 800, "log10_per_second": {"r²SCAN+rVV10": 9.4, "HSE06-D3(BJ)": 9.4, "rev-vdW-DF2": 9.6, "RPBE": 8.8}, "spread_in_decades": 0.2}, {"celsius": 1000, "log10_per_second": {"r²SCAN+rVV10": 9.8, "HSE06-D3(BJ)": 9.8, "rev-vdW-DF2": 10.0, "RPBE": 9.3}, "spread_in_decades": 0.2}]}, {"of": "Backwards from the path's end over the saddle.", "rates": [{"celsius": 400, "log10_per_second": {"r²SCAN+rVV10": 2.2, "HSE06-D3(BJ)": 2.8, "rev-vdW-DF2": 3.9, "RPBE": 3.0}, "spread_in_decades": 1.7}, {"celsius": 600, "log10_per_second": {"r²SCAN+rVV10": 4.6, "HSE06-D3(BJ)": 5.0, "rev-vdW-DF2": 5.8, "RPBE": 5.2}, "spread_in_decades": 1.2}, {"celsius": 800, "log10_per_second": {"r²SCAN+rVV10": 6.0, "HSE06-D3(BJ)": 6.4, "rev-vdW-DF2": 7.1, "RPBE": 6.5}, "spread_in_decades": 1.1}, {"celsius": 1000, "log10_per_second": {"r²SCAN+rVV10": 7.0, "HSE06-D3(BJ)": 7.3, "rev-vdW-DF2": 7.9, "RPBE": 7.4}, "spread_in_decades": 0.9}]}]}, "notes": ["Where two minima follow each other on the path, the saddle between them wasn't located. They can differ in conformation or in bonding.", "HSE06-D3(BJ)'s values are less sure, since the program warned of the surface before the step, the saddle and the path's end (dispersion reference change).", "rev-vdW-DF2's values are less sure, since the program warned of the path's end (changed order)."], "states": {"about": "All of these are r²SCAN+rVV10's, unless a key names another method. An atom's number is its place in the cell, and a bonded neighbour is any atom within about 1.3 times the sum of the covalent radii, which at a saddle can be a mere contact. Energies count from the surface before the step, with any arriving gas far away. An imaginary wavenumber is from DFT's curvature along a direction that the optimiser's model gave, so its size is a lower limit. Stiff vibrations are the harmonic ones above 1300 cm⁻¹, of the atoms around the reacting bonds alone. Bader's charges are left out where their basins were doubtful, and on a slab with covalent bonds between like atoms, where their signs can mislead. Löwdin's are on another scale, and are too positive by the electrons that their orbitals miss, as their mean shows. Atoms' moments are Hirshfeld's. A slab's gap and edges are those of the whole thin slab at its k-points, surface states and underside included, so they aren't the material's own. Those points omit Γ, so they can overstate even the slab's gap, and serve only to compare states. The dipole is the whole cell's, and is positive where its positive end is on top.", "in_order": [{"state": "the surface before the step", "is": "a minimum", "energy_eV": 0.0, "lengths_Å": {"Cl147–Si7": 5.61, "Si146–Si12": 3.91, "Si146–Cl147": 2.06}, "stiff_vibrations_per_cm": [2211, 2225], "bonded_neighbours_Å": {"Si7": "Si8 2.32, Si19 2.37, Si23 2.39", "Si12": "Si24 2.34, Si28 2.35, Si11 2.40", "Si146": "H148 1.48, H149 1.48, Cl147 2.06, Si11 2.35", "Cl147": "Si146 2.06"}, "loewdin_charges_e": {"Si7": -0.13, "Si12": 0.06, "Si146": 0.64, "Cl147": -0.25, "mean of all atoms": 0.04}, "moments_muB": {"cell": 0.0, "Si16": -0.55, "Si12": 0.55}, "gap_eV": {"r²SCAN+rVV10": 0.58, "HSE06-D3(BJ)": 0.95}, "band_edges_from_the_vacuum_eV": {"r²SCAN+rVV10": {"highest_filled": -5.4, "lowest_empty": -4.81}, "HSE06-D3(BJ)": {"highest_filled": -5.57, "lowest_empty": -4.62}}, "dipole_e_Å": -0.46}, {"state": "the path's start", "is": "a minimum", "energy_eV": 0.02, "lengths_Å": {"Cl147–Si7": 3.72, "Si146–Si12": 4.03, "Si146–Cl147": 2.08}}, {"state": "intermediate 1", "is": "a minimum", "energy_eV": 0.23, "lengths_Å": {"Cl147–Si7": 2.39, "Si146–Si12": 3.95, "Si146–Cl147": 2.24}}, {"state": "the saddle", "is": "a saddle", "energy_eV": 0.56, "lengths_Å": {"Cl147–Si7": 2.27, "Si146–Si12": 3.04, "Si146–Cl147": 2.42}, "angles_deg": {"Si146–Cl147–Si7": 93, "Cl147–Si146–Si12": 132}, "imaginary_wavenumber_per_cm": 135, "stiff_vibrations_per_cm": [2194, 2223], "bonded_neighbours_Å": {"Si7": "Cl147 2.27, Si23 2.32, Si19 2.34, Si8 2.38", "Si12": "Si28 2.36, Si24 2.37, Si11 2.41", "Si146": "H148 1.48, H149 1.49, Si11 2.31, Cl147 2.42", "Cl147": "Si7 2.27, Si146 2.42"}, "loewdin_charges_e": {"Si7": 0.3, "Si12": -0.17, "Si146": 0.53, "Cl147": -0.13, "mean of all atoms": 0.04}, "moments_muB": {"cell": 2.0, "Si16": 0.57, "Si8": 0.54}, "gap_eV": {"r²SCAN+rVV10": 0.42, "HSE06-D3(BJ)": 0.77}, "dipole_e_Å": -0.13}, {"state": "the path's end", "is": "a minimum", "energy_eV": -0.8, "lengths_Å": {"Cl147–Si7": 2.08, "Si146–Si12": 2.32, "Si146–Cl147": 4.36}, "stiff_vibrations_per_cm": [2198, 2229], "bonded_neighbours_Å": {"Si7": "Cl147 2.08, Si23 2.35, Si19 2.35, Si8 2.39", "Si12": "Si146 2.32, Si28 2.34, Si24 2.34, Si11 2.45", "Si146": "H148 1.48, H149 1.48, Si12 2.32, Si11 2.32", "Cl147": "Si7 2.08"}, "loewdin_charges_e": {"Si7": 0.39, "Si12": -0.02, "Si146": 0.35, "Cl147": -0.24, "mean of all atoms": 0.04}, "moments_muB": {"cell": 2.0, "Si8": 0.58, "Si16": 0.58}, "gap_eV": {"r²SCAN+rVV10": 0.6, "HSE06-D3(BJ)": 0.96}, "dipole_e_Å": -0.3}]}, "structures": {"about": "Positions in Å of the reacting groups and the atoms that hold them, with the vacuum along +z. The slab is periodic in its plane, so two bonded atoms may be printed a cell apart. The minima and saddles are r²SCAN+rVV10's.", "the path's start": "Si7 8.79 3.88 14.56; Si8 11.00 3.83 15.22; Si11 8.45 7.70 14.99; Si12 10.85 7.66 14.93; Si19 7.78 1.93 13.78; Si23 7.80 5.82 13.74; Si24 11.43 5.69 13.80; Si28 11.46 9.61 13.77; Si146 7.45 7.53 17.10; Cl147 7.19 5.51 17.50; H148 8.28 8.09 18.19; H149 6.10 8.15 17.10", "the saddle": "Si7 8.48 3.93 14.80; Si8 10.85 3.88 14.93; Si11 8.62 7.59 14.86; Si12 10.99 7.73 15.20; Si19 7.74 1.94 13.81; Si23 7.82 5.79 13.57; Si24 11.44 5.86 13.81; Si28 11.44 9.57 13.79; Si146 8.77 6.56 16.92; Cl147 7.56 4.47 16.80; H148 10.01 5.77 17.04; H149 8.31 7.03 18.25", "the path's end": "Si7 8.43 3.85 14.98; Si8 10.83 3.82 14.96; Si11 8.40 7.69 14.92; Si12 10.85 7.69 14.90; Si19 7.78 1.95 13.76; Si23 7.79 5.75 13.76; Si24 11.44 5.73 13.77; Si28 11.44 9.64 13.77; Si146 9.64 7.69 16.88; Cl147 7.60 3.83 16.89; H148 9.64 6.45 17.70; H149 9.64 8.93 17.69"}, "notes_on_the_results": {"doubts": ["The program warned of the lowest product in HSE06-D3(BJ) (dispersion reference change).", "The total spin changes between the path's start and intermediate 1. The crossing between the spin states wasn't calculated, and may lie higher or slow the step.", "The program warned of the electronic state or energy of intermediate 1 (changed order).", "The program warned of the electronic state or energy of the saddle (changed order).", "The program warned of the electronic state or energy of the path's end (changed order)."]}, "run_times": ["relaxations with the learned potential PET-MAD and D3(BJ) (149 atoms): 66 s on 8 vCPUs (AMD EPYC).", "r²SCAN+rVV10 relaxation in our DFT code, with the learned potential PET-MAD choosing the steps, 13 runs (149 atoms): 114 to 1,538 s each on 16 vCPUs (AMD EPYC, Intel Xeon).", "r²SCAN+rVV10 single point in our DFT code, with a search for lower electronic states, 17 runs (149 atoms): 240 to 969 s each on 16 vCPUs (AMD EPYC, Intel Xeon).", "search for the step's paths with the learned potential PET-MAD and D3(BJ) (149 atoms): 4,625 s on 16 vCPUs (AMD EPYC).", "r²SCAN+rVV10 search for saddles and their ends in our DFT code, with the learned potential PET-MAD choosing the steps (149 atoms): 10,845 s on 16 vCPUs (AMD EPYC).", "rev-vdW-DF2 single point in our DFT code, with a search for lower electronic states, 2 runs (149 atoms): 96 to 113 s each on 16 vCPUs (AMD EPYC, Intel Xeon).", "RPBE single point in our DFT code, with a search for lower electronic states, 2 runs (149 atoms): 59 to 99 s each on 16 vCPUs (AMD EPYC).", "HSE06-D3(BJ) single point in our DFT code, with a search for lower electronic states (149 atoms): 22 s on one H200.", "rev-vdW-DF2 single points on 2 structures in our DFT code, with a search for lower electronic states (149 atoms): 841 s on 16 vCPUs (Intel Xeon).", "RPBE single points on 2 structures in our DFT code, with a search for lower electronic states (149 atoms): 279 s on 16 vCPUs (AMD EPYC).", "HSE06-D3(BJ) single points on 2 structures in our DFT code, with a search for lower electronic states (149 atoms): 40 s on one H200.", "r²SCAN+rVV10 force constants by finite differences in our DFT code, 3 runs (149 atoms): 2,498 to 4,788 s each on 16 vCPUs (AMD EPYC, Intel Xeon).", "search for the lowest product with the learned potential PET-MAD and D3(BJ) (149 atoms): 503 s on 16 vCPUs (AMD EPYC).", "HSE06-D3(BJ) single point in our DFT code, with a search for lower electronic states (149 atoms): 742 s on 16 vCPUs (AMD EPYC)."]}